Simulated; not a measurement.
{"formula": "La4SbAs2", "space_group": "Cmcm", "property": "Bader charges", "method": {"name": "r²SCAN+rVV10, with Bader's analysis of the density", "program": "our DFT code", "known_error": "In our tests on over 100 crystals, our DFT code's and VASP's mean charges of an element differed by 0.01 e in the median, and by about 0.3 e at most, in perchlorates, where our DFT code's match a calculation with all the electrons."}, "notes": ["Sites are numbered by element in the order of the structure's list, and are given only where an element's atoms differ by 0.05 e or more.", "A Bader charge is not an oxidation state: in a salt it's usually smaller, and in an alloy it also counts how the atoms share the space.", "Our own script averages the atoms' charges, and gives any maximum of the density on a bond between two like atoms of a non-metal or metalloid to those atoms.", "Electrons between the atoms, as in an electride, count as an atom's unless the density has a maximum there.", "The values leave out spin–orbit coupling.", "The remaining notes are on the crystal's structure and ground state.", "r²SCAN+rVV10 can give a metal moments that are too large, or that the real one lacks, and can choose the wrong order."], "caution": "The crystal's structure or ground state is in some doubt; see the notes after the results.", "values": {"mean_charges_e": {"La": 1.38, "Sb": -1.8, "As": -1.85}, "charges_of_unlike_sites_e": {"La1": 1.52, "La2": 1.33, "La3": 1.33}, "mean_basin_volumes_Å3": {"La": 27.2, "Sb": 47.3, "As": 35.6}}, "structure": {"cell": {"a": 4.393, "b": 14.263, "c": 14.494}, "sites": [["La", "4a", 0, 0, 0], ["La", "4c", 0, 0.4426, 0.25], ["La", "8f", 0, 0.2691, 0.6199], ["Sb", "4c", 0, 0.1065, 0.25], ["As", "8f", 0, 0.3639, 0.0606]], "relaxed_in": "r²SCAN+rVV10", "starting_structure": "a calculated one from the Alexandria database"}, "ground_state": {"method": "r²SCAN+rVV10", "program": "our DFT code", "energy_above_hull_meV_per_atom": 49, "magnetic_order": "ferromagnetic", "kind_of_order_is_decided_in_this_method": false}, "notes_on_the_results": {"notes": ["The remaining notes are on the crystal's structure and ground state.", "The magnetic order is undecided, since a rougher run with opposed spins, which are slight within the atomic spheres, ended near or below parallel spins and wasn't followed up."]}, "run_times": {"this_property": ["Our DFT code, r²SCAN+rVV10 single point with Bader charges, 2 runs (14 atoms, 192 k-points, spin-polarised): 72 s to 2.2 min each on 16 vCPUs (AMD EPYC)."]}}